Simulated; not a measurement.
{"formula": "TlYBr4", "space_group": "C2/m", "property": "relaxed structure and formation energy", "method": {"name": "r²SCAN+rVV10", "program": "our DFT code", "known_error": "On layered crystals in our tests, it missed measured formation enthalpies by 0.08 eV per atom and volumes by 1.9% on average. Its competing phases and elements may have used any of our builds. Put on one zero, their energies agreed within 0.13 meV per atom in nine of ten, but about one magnetic run in fifty ended in another state."}, "notes": ["A learned potential took the relaxation's first steps, and DFT finished it. No distortion of lower symmetry was looked for, except any that an order of spins or orbitals brings, so the crystal may be unstable against one.", "The values with spin–orbit coupling rest on a further run, with no atom moved. All the others leave it out. In our tests on six compounds, our DFT code and VASP differed by 0.01 eV per atom on average in the coupling's effect on the formation energy.", "The hull is built from a list of measured and predicted phases of these elements, in the same method. Most of those were relaxed by a learned potential and then loosely by DFT, which in a few left the potential's cell as it was.", "In our tests the cohesive energies of 22 transition metals missed by 0.4 eV per atom on average, and a compound carries its elements' errors in proportion.", "Without spin–orbit coupling, which lowers free atoms of Tl, Pb, Bi and Po, the cohesive energy is too high.", "A label such as Br1 counts that element's sites, in the structure's order.", "Our list of phases has no other structure of this formula, so none was compared.", "The gap of a halide in r²SCAN+rVV10 is typically 25 to 35% too narrow, by our tests."], "structure": {"cell": {"a": 12.388, "b": 4.206, "c": 8.294, "beta": 105.35}, "sites": [["Tl", "2a", 0, 0, 0], ["Y", "2d", 0, 0.5, 0.5], ["Br", "4i", 0.1255, 0, 0.4083], ["Br", "4i", 0.3625, 0, 0.1798]], "relaxed_in": "r²SCAN+rVV10", "before_relaxation": {"source": "a calculated one from the Alexandria database", "space_group": "C2/m", "cell": {"a": 13.682, "b": 4.282, "c": 8.412, "beta": 103.43}, "sites": [["Tl", "2a", 0, 0, 0], ["Y", "2d", 0, 0.5, 0.5], ["Br", "4i", 0.1171, 0, 0.4106], ["Br", "4i", 0.3798, 0, 0.1871]]}}, "values": {"formation_energy_eV_per_atom": -1.71, "energy_above_hull_meV_per_atom": 57, "cohesive_energy_eV_per_atom": 3.81, "band_gap_eV": 2.95, "gap_is_direct": false, "least_direct_gap_eV": 3.07, "density_g_per_cm3": 4.88, "volume_Å3_per_atom": 34.73, "magnetic_order": "none", "formation_energy_with_spin_orbit_eV_per_atom": -1.679, "band_gap_with_spin_orbit_eV": 2.9, "least_direct_gap_with_spin_orbit_eV": 3.01, "dimensions_of_bonding": 2, "is_polar": false, "nearest_neighbours_Å": {"Y–Br": 2.75, "Tl–Br": 3.3}, "neighbours": {"Tl": "6 Br (4 at 3.30 and 2 at 3.33 Å)", "Y": "6 Br (2 at 2.75 and 4 at 2.84 Å) [YBr₆ octahedron, angles 84 to 96°]", "Br1": "2 Y at 2.84 Å (96° apart) and 1 Tl at 3.33 Å", "Br2": "1 Y at 2.75 Å and 2 Tl at 3.30 Å"}, "lowest_mixture_of_other_formulas": [{"formula": "Tl2YBr5", "space_group": "Pnma", "share_of_atoms": 0.667, "formation_energy_eV_per_atom": -1.586, "structure_is_by_analogy": true}, {"formula": "YBr3", "space_group": "C2/m", "share_of_atoms": 0.333, "formation_energy_eV_per_atom": -2.13, "structure_is_from": "the Materials Project"}], "energy_above_that_mixture_meV_per_atom": 57}, "notes_on_the_results": {"notes": ["Through its 6 Br, Tl shares edges with 2 Tl and 4 Y. Through its 6 Br, Y shares edges with 4 Tl and 2 Y.", "The strongest bonds, judged by their lengths, form layers, and the shortest contact between those is Br–Br at 3.71 Å.", "The formation energy is relative to hcp Tl, hcp Y (ferromagnetic in r²SCAN+rVV10, unlike the real metal; the moments lower that metal by about 40 meV per Y atom) and solid Br₂.", "No moments survive from a start with parallel spins.", "The band gap is indirect, from the zone-boundary point k = (0, 0, 0.5) to the zone-boundary point k = (1, 0, −0.5). The least direct gap lies at the zone-boundary point k = (1, 0, −0.5). Here k is in the reciprocal axes of the conventional cell."]}, "run_times": {"relaxation_and_ground_state": ["The learned potential PET-MAD, first guess at the structure, which DFT may not use (6 atoms): 8 s on 4 vCPUs (AMD EPYC).", "Our DFT code, r²SCAN+rVV10 single point, 2 runs (6 atoms): 10 s (30 k-points) and 17 s (48 k-points, spin-polarised) on 4 vCPUs (Intel Xeon).", "Our DFT code, r²SCAN+rVV10 relaxation (6 atoms, 48 k-points, 7 steps): 29 s on 4 vCPUs (Intel Xeon).", "Our DFT code, r²SCAN+rVV10 relaxation (6 atoms, 200 k-points, 2 steps): 6 s on 16 vCPUs (Intel Xeon).", "Our DFT code, r²SCAN+rVV10 single point with band energies, 2 runs (6 atoms, 60 k-points): 13 s (bands at 38 k-points) and 20 s (bands at 103 k-points) on 4 vCPUs (Intel Xeon).", "Our DFT code, r²SCAN+rVV10+SOC single point with band energies (6 atoms, 30 k-points, bands at 10 k-points): 4 s on 16 vCPUs (AMD EPYC).", "Together these used 9.1 vCPU-minutes."]}}